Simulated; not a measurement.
{"material": "amorphous Sc₀.₅Si₀.₅O₁.₅N₀.₁₇ on 4H-SiC", "family": "amorphous insulators on GaN and silicon carbide", "design": {"channel": "4H-SiC", "host": "Sc", "guest": "Si", "share": 0.5, "nitrogen": 0.1}, "what": "one periodic stack of amorphous Sc₀.₅Si₀.₅O₁.₅N₀.₁₇ and 4H-SiC(0001), with two interfaces", "formula": "Sc20C120H24N8O70Si140", "method": "Quenched from the melt with the learned potential PET-MAD, and partly relaxed in r²SCAN with the channel's inner planes held. The barriers use this stack's line-up, HSE06 edges for the channel, and dielectric-dependent PBE0 edges for the vibrating glass. The channel is two mirrored halves, whose backs are capped with hydrogen and face each other across a gap.", "check_against_measurements": {"summary": "Barriers for holes were compared with 18 photoemission values from three groups, mostly of simple oxides on GaN. A change of insulator within one group's values was 0.63 eV off, against 1.03 eV for predicting no change, but among the metal oxides alone it was hardly better than predicting no change. Barriers for electrons failed the same check (1.6 eV off, no better than no change), and oxynitrides, the interface's own dipole and the other properties are unchecked.", "properties": {"barrier for holes": {"bar": "missed, with an error in a change of 0.63 eV, where 0.5 was allowed and predicting no change gives 1.03", "least_change_taken_as_resolved": "0.65 eV"}}, "failed": {"barrier for electrons": "an error in a change of 1.63 eV, against a bar of 0.50 and 1.60 for predicting no change"}}, "known_limit": "Against 12 measured cases on GaN and SiC, ten of this method's conduction edges were within about 0.8 eV, as often high as low. MgO's was about 3 eV too low, and that of an oxide of Al and Ti 1.5 eV too high. So a change in the barrier for electrons between insulators was no better than predicting none.", "caveats": ["By our own rule, a cell is partly crystallised if its cations' strongest Bragg peak is over half a perfect crystal's. Glassy ones have 0.15 to 0.4 of it, and some lie between.", "The hybrid's gaps of these glasses can miss those of real films by about 2 eV either way. Silica's is 9.9 eV against a measured 8.9 (Afanas'ev and Stesmans, 2000), and MgO's barriers on GaN are 2.3 eV for holes and 0.1 for electrons, against a measured 1.2 and 2.8 (Supardan and colleagues, 2019)."], "against_photoemission": "This very pair wasn't compared. In the check's SiO₂ on 4H-SiC, the insulator's conduction edge over the channel's valence edge is 0.13 eV above one group's measured value, and the barrier for holes is 0.88 eV above one group's measured value. Nitrogen moves the valence edge, and this design may miss by another amount.", "quench_ps": 13.8, "partly_crystallised": false, "strongest_bragg_peak_of_the_cations": 0.264, "barriers_ev": {"electrons": 1.657, "holes": 1.797}, "r2scan_gap_at_one_k_point_ev": 1.426, "largest_force_left_ev_angstrom": 0.172, "structure_from_learned_potential": {"lattice_angstrom": [[9.228, 5.328, 0.0], [-9.228, 5.328, 0.0], [0.0, 0.0, 45.533]], "sites_fractional": [["Si", 0.9978, 0.4995, 0.6019], ["Si", 0.1753, 0.8361, 0.6021], ["Si", 0.997, 0.008, 0.603], ["Si", 0.1593, 0.3293, 0.6009], ["Si", 0.3358, 0.6689, 0.6023], ["Si", 0.3253, 0.1639, 0.6034], ["Si", 0.5, 0.5007, 0.595], ["Si", 0.6639, 0.8396, 0.6025], ["Si", 0.5014, 0.004, 0.6004], ["Si", 0.671, 0.3359, 0.6025], ["Si", 0.8386, 0.67, 0.6039], ["Si", 0.8314, 0.1681, 0.6014], ["C", 0.1669, 0.666, 0.5883], ["C", 0.3341, 0.0049, 0.5878], ["C", 0.1652, 0.1677, 0.5877], ["C", 0.3312, 0.4983, 0.5883], ["C", 0.4978, 0.8339, 0.5873], ["C", 0.4983, 0.3314, 0.59], ["C", 0.6688, 0.6699, 0.5899], ["C", 0.8311, 0.0014, 0.5876], ["C", 0.6683, 0.1707, 0.5872], ["C", 0.8338, 0.5042, 0.5882], ["C", 0.0035, 0.8387, 0.5907], ["C", 0.9974, 0.3339, 0.5871], ["Si", 0.1668, 0.6668, 0.5468], ["Si", 0.3329, 0.0007, 0.5466], ["Si", 0.1658, 0.166, 0.5465], ["Si", 0.3324, 0.4996, 0.5459], ["Si", 0.4995, 0.8337, 0.5464], ["Si", 0.4993, 0.3319, 0.5465], ["Si", 0.6679, 0.6678, 0.5465], ["Si", 0.8329, 0.0007, 0.5466], ["Si", 0.6677, 0.1675, 0.5464], ["Si", 0.834, 0.501, 0.5468], ["Si", 0.0009, 0.8344, 0.5476], ["Si", 0.999, 0.333, 0.5462], ["C", 0.1667, 0.5, 0.5328], ["C", 0.3333, 0.8333, 0.5328], ["C", 0.1667, 1.0, 0.5328], ["C", 0.3333, 0.3333, 0.5328], ["C", 0.5, 0.6667, 0.5328], ["C", 0.5, 0.1667, 0.5328], ["C", 0.6667, 0.5, 0.5328], ["C", 0.8333, 0.8333, 0.5328], ["C", 0.6667, 1.0, 0.5328], ["C", 0.8333, 0.3333, 0.5328], ["C", 0.0, 0.6667, 0.5328], ["C", 0.0, 0.1667, 0.5328], ["Si", 0.1667, 0.5, 0.4913], ["Si", 0.3333, 0.8333, 0.4913], ["Si", 0.1667, 1.0, 0.4913], ["Si", 0.3333, 0.3333, 0.4913], ["Si", 0.5, 0.6667, 0.4913], ["Si", 0.5, 0.1667, 0.4913], ["Si", 0.6667, 0.5, 0.4913], ["Si", 0.8333, 0.8333, 0.4913], ["Si", 0.6667, 1.0, 0.4913], ["Si", 0.8333, 0.3333, 0.4913], ["Si", 0.0, 0.6667, 0.4913], ["Si", 0.0, 0.1667, 0.4913], ["C", 0.1667, 0.6667, 0.4774], ["C", 0.3333, 0.0, 0.4774], ["C", 0.1667, 0.1667, 0.4774], ["C", 0.3333, 0.5, 0.4774], ["C", 0.5, 0.8333, 0.4774], ["C", 0.5, 0.3333, 0.4774], ["C", 0.6667, 0.6667, 0.4774], ["C", 0.8333, 0.0, 0.4774], ["C", 0.6667, 0.1667, 0.4774], ["C", 0.8333, 0.5, 0.4774], ["C", 0.0, 0.8333, 0.4774], ["C", 0.0, 0.3333, 0.4774], ["Si", 0.1667, 0.6667, 0.4359], ["Si", 0.3333, 0.0, 0.4359], ["Si", 0.1667, 0.1667, 0.4359], ["Si", 0.3333, 0.5, 0.4359], ["Si", 0.5, 0.8333, 0.4359], ["Si", 0.5, 0.3333, 0.4359], ["Si", 0.6667, 0.6667, 0.4359], ["Si", 0.8333, 0.0, 0.4359], ["Si", 0.6667, 0.1667, 0.4359], ["Si", 0.8333, 0.5, 0.4359], ["Si", 0.0, 0.8333, 0.4359], ["Si", 0.0, 0.3333, 0.4359], ["C", 1.0, 0.5, 0.4223], ["C", 0.1667, 0.8333, 0.4223], ["C", 0.0, 0.0, 0.4223], ["C", 0.1667, 0.3333, 0.4223], ["C", 0.3333, 0.6667, 0.4223], ["C", 0.3333, 0.1667, 0.4223], ["C", 0.5, 0.5, 0.4223], ["C", 0.6667, 0.8333, 0.4223], ["C", 0.5, 1.0, 0.4223], ["C", 0.6667, 0.3333, 0.4223], ["C", 0.8333, 0.6667, 0.4223], ["C", 0.8333, 0.1667, 0.4223], ["Si", 1.0, 0.5, 0.3807], ["Si", 0.1667, 0.8333, 0.3807], ["Si", 0.0, 0.0, 0.3807], ["Si", 0.1667, 0.3333, 0.3807], ["Si", 0.3333, 0.6667, 0.3807], ["Si", 0.3333, 0.1667, 0.3807], ["Si", 0.5, 0.5, 0.3807], ["Si", 0.6667, 0.8333, 0.3807], ["Si", 0.5, 1.0, 0.3807], ["Si", 0.6667, 0.3333, 0.3807], ["Si", 0.8333, 0.6667, 0.3807], ["Si", 0.8333, 0.1667, 0.3807], ["C", 0.1667, 0.6667, 0.3668], ["C", 0.3333, 0.0, 0.3668], ["C", 0.1667, 0.1667, 0.3668], ["C", 0.3333, 0.5, 0.3668], ["C", 0.5, 0.8333, 0.3668], ["C", 0.5, 0.3333, 0.3668], ["C", 0.6667, 0.6667, 0.3668], ["C", 0.8333, 0.0, 0.3668], ["C", 0.6667, 0.1667, 0.3668], ["C", 0.8333, 0.5, 0.3668], ["C", 0.0, 0.8333, 0.3668], ["C", 0.0, 0.3333, 0.3668], ["H", 0.1667, 0.6667, 0.3433], ["H", 0.3333, 0.0, 0.3433], ["H", 0.1667, 0.1667, 0.3433], ["H", 0.3333, 0.5, 0.3433], ["H", 0.5, 0.8333, 0.3433], ["H", 0.5, 0.3333, 0.3433], ["H", 0.6667, 0.6667, 0.3433], ["H", 0.8333, 0.0, 0.3433], ["H", 0.6667, 0.1667, 0.3433], ["H", 0.8333, 0.5, 0.3433], ["H", 0.0, 0.8333, 0.3433], ["H", 0.0, 0.3333, 0.3433], ["Si", 0.001, 0.5019, 0.0005], ["Si", 0.1643, 0.8337, 0.0009], ["Si", 0.0024, 0.0036, 0.9974], ["Si", 0.1651, 0.3348, 0.0022], ["Si", 0.337, 0.6721, 0.9985], ["Si", 0.3309, 0.1718, 0.9993], ["Si", 0.4958, 0.4991, 0.9991], ["Si", 0.6718, 0.8394, 0.9986], ["Si", 0.5039, 0.0038, 0.9993], ["Si", 0.6636, 0.3285, 0.9996], ["Si", 0.8347, 0.6654, 0.9999], ["Si", 0.8293, 0.1671, 0.0005], ["C", 0.1686, 0.6686, 0.0138], ["C", 0.3338, 0.0032, 0.0115], ["C", 0.166, 0.1676, 0.0145], ["C", 0.3338, 0.504, 0.014], ["C", 0.5033, 0.8371, 0.0132], ["C", 0.5, 0.3351, 0.0133], ["C", 0.6662, 0.6671, 0.0113], ["C", 0.836, 0.0031, 0.0133], ["C", 0.6651, 0.1666, 0.0149], ["C", 0.8314, 0.4975, 0.0136], ["C", 0.9985, 0.8348, 0.0138], ["C", 0.9976, 0.3342, 0.0135], ["Si", 0.1672, 0.6669, 0.0553], ["Si", 0.3335, 0.0008, 0.0547], ["Si", 0.1664, 0.1662, 0.0554], ["Si", 0.3339, 0.5012, 0.0553], ["Si", 0.5009, 0.8343, 0.0548], ["Si", 0.4998, 0.3337, 0.055], ["Si", 0.6664, 0.6667, 0.0545], ["Si", 0.8338, 0.0004, 0.0548], ["Si", 0.6663, 0.1663, 0.0557], ["Si", 0.8329, 0.4994, 0.0552], ["Si", 0.9995, 0.8338, 0.0551], ["Si", 0.9993, 0.3334, 0.0554], ["C", 0.1667, 0.5, 0.069], ["C", 0.3333, 0.8333, 0.069], ["C", 0.1667, 1.0, 0.069], ["C", 0.3333, 0.3333, 0.069], ["C", 0.5, 0.6667, 0.069], ["C", 0.5, 0.1667, 0.069], ["C", 0.6667, 0.5, 0.069], ["C", 0.8333, 0.8333, 0.069], ["C", 0.6667, 1.0, 0.069], ["C", 0.8333, 0.3333, 0.069], ["C", 0.0, 0.6667, 0.069], ["C", 0.0, 0.1667, 0.069], ["Si", 0.1667, 0.5, 0.1106], ["Si", 0.3333, 0.8333, 0.1106], ["Si", 0.1667, 1.0, 0.1106], ["Si", 0.3333, 0.3333, 0.1106], ["Si", 0.5, 0.6667, 0.1106], ["Si", 0.5, 0.1667, 0.1106], ["Si", 0.6667, 0.5, 0.1106], ["Si", 0.8333, 0.8333, 0.1106], ["Si", 0.6667, 1.0, 0.1106], ["Si", 0.8333, 0.3333, 0.1106], ["Si", 0.0, 0.6667, 0.1106], ["Si", 0.0, 0.1667, 0.1106], ["C", 0.1667, 0.6667, 0.1244], ["C", 0.3333, 0.0, 0.1244], ["C", 0.1667, 0.1667, 0.1244], ["C", 0.3333, 0.5, 0.1244], ["C", 0.5, 0.8333, 0.1244], ["C", 0.5, 0.3333, 0.1244], ["C", 0.6667, 0.6667, 0.1244], ["C", 0.8333, 0.0, 0.1244], ["C", 0.6667, 0.1667, 0.1244], ["C", 0.8333, 0.5, 0.1244], ["C", 0.0, 0.8333, 0.1244], ["C", 0.0, 0.3333, 0.1244], ["Si", 0.1667, 0.6667, 0.1659], ["Si", 0.3333, 0.0, 0.1659], ["Si", 0.1667, 0.1667, 0.1659], ["Si", 0.3333, 0.5, 0.1659], ["Si", 0.5, 0.8333, 0.1659], ["Si", 0.5, 0.3333, 0.1659], ["Si", 0.6667, 0.6667, 0.1659], ["Si", 0.8333, 0.0, 0.1659], ["Si", 0.6667, 0.1667, 0.1659], ["Si", 0.8333, 0.5, 0.1659], ["Si", 0.0, 0.8333, 0.1659], ["Si", 0.0, 0.3333, 0.1659], ["C", 1.0, 0.5, 0.1796], ["C", 0.1667, 0.8333, 0.1796], ["C", 0.0, 0.0, 0.1796], ["C", 0.1667, 0.3333, 0.1796], ["C", 0.3333, 0.6667, 0.1796], ["C", 0.3333, 0.1667, 0.1796], ["C", 0.5, 0.5, 0.1796], ["C", 0.6667, 0.8333, 0.1796], ["C", 0.5, 1.0, 0.1796], ["C", 0.6667, 0.3333, 0.1796], ["C", 0.8333, 0.6667, 0.1796], ["C", 0.8333, 0.1667, 0.1796], ["Si", 1.0, 0.5, 0.2212], ["Si", 0.1667, 0.8333, 0.2212], ["Si", 0.0, 0.0, 0.2212], ["Si", 0.1667, 0.3333, 0.2212], ["Si", 0.3333, 0.6667, 0.2212], ["Si", 0.3333, 0.1667, 0.2212], ["Si", 0.5, 0.5, 0.2212], ["Si", 0.6667, 0.8333, 0.2212], ["Si", 0.5, 1.0, 0.2212], ["Si", 0.6667, 0.3333, 0.2212], ["Si", 0.8333, 0.6667, 0.2212], ["Si", 0.8333, 0.1667, 0.2212], ["C", 0.1667, 0.6667, 0.235], ["C", 0.3333, 0.0, 0.235], ["C", 0.1667, 0.1667, 0.235], ["C", 0.3333, 0.5, 0.235], ["C", 0.5, 0.8333, 0.235], ["C", 0.5, 0.3333, 0.235], ["C", 0.6667, 0.6667, 0.235], ["C", 0.8333, 0.0, 0.235], ["C", 0.6667, 0.1667, 0.235], ["C", 0.8333, 0.5, 0.235], ["C", 0.0, 0.8333, 0.235], ["C", 0.0, 0.3333, 0.235], ["H", 0.1667, 0.6667, 0.2585], ["H", 0.3333, 0.0, 0.2585], ["H", 0.1667, 0.1667, 0.2585], ["H", 0.3333, 0.5, 0.2585], ["H", 0.5, 0.8333, 0.2585], ["H", 0.5, 0.3333, 0.2585], ["H", 0.6667, 0.6667, 0.2585], ["H", 0.8333, 0.0, 0.2585], ["H", 0.6667, 0.1667, 0.2585], ["H", 0.8333, 0.5, 0.2585], ["H", 0.0, 0.8333, 0.2585], ["H", 0.0, 0.3333, 0.2585], ["O", 0.8461, 0.0407, 0.682], ["Si", 0.25, 0.1294, 0.6738], ["Si", 0.7171, 0.9812, 0.8261], ["Si", 0.4106, 0.1649, 0.8915], ["Si", 0.7967, 0.6439, 0.6737], ["O", 0.5106, 0.0116, 0.6352], ["N", 0.6515, 0.0649, 0.8465], ["O", 0.6702, 0.0373, 0.9191], ["O", 0.8264, 0.0938, 0.8015], ["N", 0.4534, 0.0882, 0.7436], ["O", 0.1375, 0.3206, 0.6366], ["Sc", 0.4889, 0.5954, 0.692], ["O", 0.8095, 0.1665, 0.9645], ["O", 0.4974, 0.3498, 0.7633], ["Si", 0.4815, 0.1098, 0.7068], ["Sc", 0.5186, 0.827, 0.9378], ["Sc", 0.2501, 0.8811, 0.7627], ["O", 0.7628, 0.8746, 0.8437], ["O", 0.6002, 0.8139, 0.6934], ["Si", 0.9911, 0.2333, 0.7906], ["O", 0.3591, 0.3046, 0.8173], ["O", 0.6816, 0.8529, 0.9623], ["O", 0.0385, 0.4915, 0.7259], ["O", 0.2812, 0.3412, 0.917], ["N", 0.1572, 0.9469, 0.6826], ["Sc", 0.6248, 0.9816, 0.664], ["O", 0.625, 0.5476, 0.6733], ["O", 0.3543, 0.6913, 0.963], ["O", 0.9628, 0.2214, 0.7551], ["O", 0.5547, 0.21, 0.8049], ["O", 0.7901, 0.3071, 0.9213], ["Si", 0.2129, 0.1441, 0.8131], ["O", 0.7703, 0.7955, 0.7807], ["Sc", 0.9301, 0.9912, 0.766], ["O", 0.995, 0.6215, 0.8495], ["N", 0.296, 0.652, 0.8231], ["O", 0.6509, 0.2985, 0.9641], ["O", 0.9097, 0.9173, 0.906], ["O", 0.2139, 0.8392, 0.6368], ["O", 0.0556, 0.3868, 0.8068], ["Sc", 0.8741, 0.0492, 0.9349], ["O", 0.4004, 0.9395, 0.814], ["Si", 0.5186, 0.0836, 0.8314], ["Sc", 0.4047, 0.5012, 0.8871], ["Sc", 0.1314, 0.1894, 0.8806], ["N", 0.8583, 0.7961, 0.6961], ["O", 0.0625, 0.9913, 0.736], ["O", 0.7687, 0.6124, 0.8825], ["Si", 0.7736, 0.8958, 0.7019], ["O", 0.8761, 0.5534, 0.689], ["N", 0.0085, 0.01, 0.9603], ["Si", 0.4383, 0.4632, 0.7592], ["Si", 0.666, 0.1681, 0.9433], ["O", 0.3364, 0.6487, 0.6375], ["O", 0.6438, 0.1718, 0.692], ["O", 0.4844, 0.5724, 0.788], ["Sc", 0.778, 0.1972, 0.8838], ["O", 0.5094, 0.5529, 0.8473], ["O", 0.1371, 0.1846, 0.6827], ["O", 0.2272, 0.3896, 0.8631], ["O", 0.7631, 0.9344, 0.7358], ["Sc", 0.7383, 0.7818, 0.8847], ["Si", 0.2424, 0.8568, 0.6716], ["Sc", 0.5441, 0.369, 0.8407], ["Si", 0.0327, 0.8816, 0.71], ["O", 0.5407, 0.7091, 0.9037], ["O", 0.3998, 0.1952, 0.6928], ["O", 0.0153, 0.7066, 0.9178], ["O", 0.5831, 0.8481, 0.8058], ["O", 0.9912, 0.4876, 0.6376], ["O", 0.684, 0.3409, 0.6376], ["O", 0.1421, 0.8151, 0.9645], ["Si", 0.0027, 0.6596, 0.9509], ["O", 0.4014, 0.9425, 0.6884], ["O", 0.9947, 0.0415, 0.6378], ["O", 0.0618, 0.7578, 0.7267], ["O", 0.8347, 0.1706, 0.6382], ["O", 0.7387, 0.5475, 0.826], ["O", 0.271, 0.3913, 0.752], ["Sc", 0.1097, 0.3468, 0.7234], ["O", 0.1554, 0.0864, 0.8457], ["O", 0.4661, 0.475, 0.9627], ["N", 0.0841, 0.1466, 0.7939], ["O", 0.5276, 0.1736, 0.9148], ["Sc", 0.6897, 0.4097, 0.9076], ["O", 0.0078, 0.5216, 0.9642], ["Si", 0.0298, 0.6126, 0.7085], ["O", 0.476, 0.3434, 0.8854], ["Sc", 0.0789, 0.9226, 0.9279], ["O", 0.4392, 0.1291, 0.857], ["O", 0.9919, 0.3082, 0.6806], ["O", 0.6598, 0.8503, 0.6373], ["Sc", 0.8119, 0.3327, 0.6669], ["O", 0.1741, 0.3382, 0.9664], ["Sc", 0.5929, 0.7781, 0.7595], ["Si", 0.828, 0.543, 0.8561], ["O", 0.5347, 0.5912, 0.7347], ["O", 0.525, 0.0174, 0.9627], ["O", 0.9474, 0.1747, 0.8942], ["Sc", 0.1692, 0.5031, 0.661], ["O", 0.1127, 0.7402, 0.7865], ["O", 0.397, 0.7939, 0.7674], ["O", 0.8535, 0.6539, 0.9639], ["O", 0.2877, 0.0786, 0.7876], ["Sc", 0.2952, 0.4644, 0.8223], ["Si", 0.9942, 0.1693, 0.6609], ["Sc", 0.6657, 0.683, 0.816], ["O", 0.2432, 0.0753, 0.9011], ["Sc", 0.0869, 0.5945, 0.8151], ["O", 0.3057, 0.158, 0.6393], ["Si", 0.4553, 0.186, 0.773], ["Si", 0.3104, 0.3347, 0.9512], ["N", 0.7366, 0.3665, 0.8664], ["Si", 0.4042, 0.7942, 0.8038], ["O", 0.3233, 0.1948, 0.9632], ["O", 0.1612, 0.6862, 0.6834], ["O", 0.2807, 0.4903, 0.694], ["O", 0.8534, 0.68, 0.6398]]}, "structure_after_r2scan": {"lattice_angstrom": [[9.228, 5.328, 0.0], [-9.228, 5.328, 0.0], [0.0, 0.0, 45.533]], "sites_fractional": [["Si", 0.9974, 0.4973, 0.6022], ["Si", 0.1744, 0.8333, 0.6024], ["Si", 0.9971, 0.0057, 0.6032], ["Si", 0.1591, 0.3267, 0.6011], ["Si", 0.3354, 0.6665, 0.6025], ["Si", 0.3255, 0.1618, 0.6036], ["Si", 0.4998, 0.4992, 0.5955], ["Si", 0.6643, 0.837, 0.6025], ["Si", 0.5005, 0.0011, 0.6009], ["Si", 0.6701, 0.3335, 0.6028], ["Si", 0.8382, 0.6678, 0.604], ["Si", 0.8298, 0.1655, 0.6015], ["C", 0.1664, 0.6639, 0.5884], ["C", 0.3335, 0.0022, 0.5881], ["C", 0.1653, 0.1656, 0.5878], ["C", 0.3308, 0.4963, 0.5884], ["C", 0.4976, 0.8318, 0.5874], ["C", 0.4979, 0.3299, 0.5901], ["C", 0.6688, 0.6679, 0.5897], ["C", 0.8313, 0.9997, 0.5877], ["C", 0.6665, 0.1681, 0.5873], ["C", 0.8334, 0.5022, 0.5884], ["C", 0.0033, 0.8369, 0.5909], ["C", 0.9971, 0.3317, 0.5874], ["Si", 0.1666, 0.6664, 0.547], ["Si", 0.3328, 0.0003, 0.5468], ["Si", 0.1659, 0.1657, 0.5467], ["Si", 0.3323, 0.4992, 0.546], ["Si", 0.4994, 0.8334, 0.5466], ["Si", 0.4993, 0.3318, 0.5465], ["Si", 0.6677, 0.6674, 0.5465], ["Si", 0.8329, 0.0004, 0.5467], ["Si", 0.6675, 0.1671, 0.5465], ["Si", 0.834, 0.5005, 0.547], ["Si", 0.0011, 0.8342, 0.5478], ["Si", 0.9988, 0.3325, 0.5465], ["C", 0.1667, 0.5, 0.5328], ["C", 0.3333, 0.8333, 0.5328], ["C", 0.1667, 1.0, 0.5328], ["C", 0.3333, 0.3333, 0.5328], ["C", 0.5, 0.6667, 0.5328], ["C", 0.5, 0.1667, 0.5328], ["C", 0.6667, 0.5, 0.5328], ["C", 0.8333, 0.8333, 0.5328], ["C", 0.6667, 1.0, 0.5328], ["C", 0.8333, 0.3333, 0.5328], ["C", 0.0, 0.6667, 0.5328], ["C", 0.0, 0.1667, 0.5328], ["Si", 0.1667, 0.5, 0.4913], ["Si", 0.3333, 0.8333, 0.4913], ["Si", 0.1667, 1.0, 0.4913], ["Si", 0.3333, 0.3333, 0.4913], ["Si", 0.5, 0.6667, 0.4913], ["Si", 0.5, 0.1667, 0.4913], ["Si", 0.6667, 0.5, 0.4913], ["Si", 0.8333, 0.8333, 0.4913], ["Si", 0.6667, 1.0, 0.4913], ["Si", 0.8333, 0.3333, 0.4913], ["Si", 0.0, 0.6667, 0.4913], ["Si", 0.0, 0.1667, 0.4913], ["C", 0.1667, 0.6667, 0.4774], ["C", 0.3333, 0.0, 0.4774], ["C", 0.1667, 0.1667, 0.4774], ["C", 0.3333, 0.5, 0.4774], ["C", 0.5, 0.8333, 0.4774], ["C", 0.5, 0.3333, 0.4774], ["C", 0.6667, 0.6667, 0.4774], ["C", 0.8333, 0.0, 0.4774], ["C", 0.6667, 0.1667, 0.4774], ["C", 0.8333, 0.5, 0.4774], ["C", 0.0, 0.8333, 0.4774], ["C", 0.0, 0.3333, 0.4774], ["Si", 0.1667, 0.6667, 0.4359], ["Si", 0.3333, 0.0, 0.4359], ["Si", 0.1667, 0.1667, 0.4359], ["Si", 0.3333, 0.5, 0.4359], ["Si", 0.5, 0.8333, 0.4359], ["Si", 0.5, 0.3333, 0.4359], ["Si", 0.6667, 0.6667, 0.4359], ["Si", 0.8333, 0.0, 0.4359], ["Si", 0.6667, 0.1667, 0.4359], ["Si", 0.8333, 0.5, 0.4359], ["Si", 0.0, 0.8333, 0.4359], ["Si", 0.0, 0.3333, 0.4359], ["C", 1.0, 0.5, 0.4223], ["C", 0.1667, 0.8333, 0.4223], ["C", 0.0, 0.0, 0.4223], ["C", 0.1667, 0.3333, 0.4223], ["C", 0.3333, 0.6667, 0.4223], ["C", 0.3333, 0.1667, 0.4223], ["C", 0.5, 0.5, 0.4223], ["C", 0.6667, 0.8333, 0.4223], ["C", 0.5, 1.0, 0.4223], ["C", 0.6667, 0.3333, 0.4223], ["C", 0.8333, 0.6667, 0.4223], ["C", 0.8333, 0.1667, 0.4223], ["Si", 1.0, 0.5, 0.3807], ["Si", 0.1667, 0.8333, 0.3807], ["Si", 0.0, 0.0, 0.3807], ["Si", 0.1667, 0.3333, 0.3807], ["Si", 0.3333, 0.6667, 0.3807], ["Si", 0.3333, 0.1667, 0.3807], ["Si", 0.5, 0.5, 0.3807], ["Si", 0.6667, 0.8333, 0.3807], ["Si", 0.5, 1.0, 0.3807], ["Si", 0.6667, 0.3333, 0.3807], ["Si", 0.8333, 0.6667, 0.3807], ["Si", 0.8333, 0.1667, 0.3807], ["C", 0.1667, 0.6667, 0.3668], ["C", 0.3333, 0.0, 0.3668], ["C", 0.1667, 0.1667, 0.3668], ["C", 0.3333, 0.5, 0.3668], ["C", 0.5, 0.8333, 0.3668], ["C", 0.5, 0.3333, 0.3668], ["C", 0.6667, 0.6667, 0.3668], ["C", 0.8333, 0.0, 0.3668], ["C", 0.6667, 0.1667, 0.3668], ["C", 0.8333, 0.5, 0.3668], ["C", 0.0, 0.8333, 0.3668], ["C", 0.0, 0.3333, 0.3668], ["H", 0.1667, 0.6667, 0.3433], ["H", 0.3333, 0.0, 0.3433], ["H", 0.1667, 0.1667, 0.3433], ["H", 0.3333, 0.5, 0.3433], ["H", 0.5, 0.8333, 0.3433], ["H", 0.5, 0.3333, 0.3433], ["H", 0.6667, 0.6667, 0.3433], ["H", 0.8333, 0.0, 0.3433], ["H", 0.6667, 0.1667, 0.3433], ["H", 0.8333, 0.5, 0.3433], ["H", 0.0, 0.8333, 0.3433], ["H", 0.0, 0.3333, 0.3433], ["Si", 0.0012, 0.5007, 0.0008], ["Si", 0.1641, 0.8322, 0.0011], ["Si", 0.003, 0.0024, 0.9979], ["Si", 0.1657, 0.334, 0.0022], ["Si", 0.3372, 0.6709, 0.9988], ["Si", 0.3314, 0.1709, 0.9995], ["Si", 0.4956, 0.4977, 0.9993], ["Si", 0.6715, 0.8377, 0.9988], ["Si", 0.5038, 0.0021, 0.9995], ["Si", 0.6639, 0.3272, 0.9997], ["Si", 0.8348, 0.6639, 0.0001], ["Si", 0.8294, 0.1659, 0.0008], ["C", 0.169, 0.6677, 0.0139], ["C", 0.3337, 0.0019, 0.0116], ["C", 0.1664, 0.1671, 0.0146], ["C", 0.3337, 0.503, 0.0141], ["C", 0.5034, 0.8359, 0.0134], ["C", 0.5007, 0.3341, 0.0134], ["C", 0.6663, 0.6659, 0.0114], ["C", 0.8358, 0.0019, 0.0133], ["C", 0.6652, 0.1655, 0.015], ["C", 0.8313, 0.4962, 0.0138], ["C", 0.9986, 0.8333, 0.014], ["C", 0.998, 0.333, 0.0135], ["Si", 0.1673, 0.6667, 0.0552], ["Si", 0.3334, 0.0005, 0.0546], ["Si", 0.1663, 0.1661, 0.0554], ["Si", 0.3338, 0.501, 0.0552], ["Si", 0.5009, 0.8341, 0.0548], ["Si", 0.5, 0.3335, 0.055], ["Si", 0.6664, 0.6664, 0.0545], ["Si", 0.8338, 0.0002, 0.0548], ["Si", 0.6662, 0.1661, 0.0557], ["Si", 0.8326, 0.4989, 0.0552], ["Si", 0.9994, 0.8336, 0.0551], ["Si", 0.9994, 0.3332, 0.0554], ["C", 0.1667, 0.5, 0.069], ["C", 0.3333, 0.8333, 0.069], ["C", 0.1667, 1.0, 0.069], ["C", 0.3333, 0.3333, 0.069], ["C", 0.5, 0.6667, 0.069], ["C", 0.5, 0.1667, 0.069], ["C", 0.6667, 0.5, 0.069], ["C", 0.8333, 0.8333, 0.069], ["C", 0.6667, 1.0, 0.069], ["C", 0.8333, 0.3333, 0.069], ["C", 0.0, 0.6667, 0.069], ["C", 0.0, 0.1667, 0.069], ["Si", 0.1667, 0.5, 0.1106], ["Si", 0.3333, 0.8333, 0.1106], ["Si", 0.1667, 1.0, 0.1106], ["Si", 0.3333, 0.3333, 0.1106], ["Si", 0.5, 0.6667, 0.1106], ["Si", 0.5, 0.1667, 0.1106], ["Si", 0.6667, 0.5, 0.1106], ["Si", 0.8333, 0.8333, 0.1106], ["Si", 0.6667, 1.0, 0.1106], ["Si", 0.8333, 0.3333, 0.1106], ["Si", 0.0, 0.6667, 0.1106], ["Si", 0.0, 0.1667, 0.1106], ["C", 0.1667, 0.6667, 0.1244], ["C", 0.3333, 0.0, 0.1244], ["C", 0.1667, 0.1667, 0.1244], ["C", 0.3333, 0.5, 0.1244], ["C", 0.5, 0.8333, 0.1244], ["C", 0.5, 0.3333, 0.1244], ["C", 0.6667, 0.6667, 0.1244], ["C", 0.8333, 0.0, 0.1244], ["C", 0.6667, 0.1667, 0.1244], ["C", 0.8333, 0.5, 0.1244], ["C", 0.0, 0.8333, 0.1244], ["C", 0.0, 0.3333, 0.1244], ["Si", 0.1667, 0.6667, 0.1659], ["Si", 0.3333, 0.0, 0.1659], ["Si", 0.1667, 0.1667, 0.1659], ["Si", 0.3333, 0.5, 0.1659], ["Si", 0.5, 0.8333, 0.1659], ["Si", 0.5, 0.3333, 0.1659], ["Si", 0.6667, 0.6667, 0.1659], ["Si", 0.8333, 0.0, 0.1659], ["Si", 0.6667, 0.1667, 0.1659], ["Si", 0.8333, 0.5, 0.1659], ["Si", 0.0, 0.8333, 0.1659], ["Si", 0.0, 0.3333, 0.1659], ["C", 1.0, 0.5, 0.1796], ["C", 0.1667, 0.8333, 0.1796], ["C", 0.0, 0.0, 0.1796], ["C", 0.1667, 0.3333, 0.1796], ["C", 0.3333, 0.6667, 0.1796], ["C", 0.3333, 0.1667, 0.1796], ["C", 0.5, 0.5, 0.1796], ["C", 0.6667, 0.8333, 0.1796], ["C", 0.5, 1.0, 0.1796], ["C", 0.6667, 0.3333, 0.1796], ["C", 0.8333, 0.6667, 0.1796], ["C", 0.8333, 0.1667, 0.1796], ["Si", 1.0, 0.5, 0.2212], ["Si", 0.1667, 0.8333, 0.2212], ["Si", 0.0, 0.0, 0.2212], ["Si", 0.1667, 0.3333, 0.2212], ["Si", 0.3333, 0.6667, 0.2212], ["Si", 0.3333, 0.1667, 0.2212], ["Si", 0.5, 0.5, 0.2212], ["Si", 0.6667, 0.8333, 0.2212], ["Si", 0.5, 1.0, 0.2212], ["Si", 0.6667, 0.3333, 0.2212], ["Si", 0.8333, 0.6667, 0.2212], ["Si", 0.8333, 0.1667, 0.2212], ["C", 0.1667, 0.6667, 0.235], ["C", 0.3333, 0.0, 0.235], ["C", 0.1667, 0.1667, 0.235], ["C", 0.3333, 0.5, 0.235], ["C", 0.5, 0.8333, 0.235], ["C", 0.5, 0.3333, 0.235], ["C", 0.6667, 0.6667, 0.235], ["C", 0.8333, 0.0, 0.235], ["C", 0.6667, 0.1667, 0.235], ["C", 0.8333, 0.5, 0.235], ["C", 0.0, 0.8333, 0.235], ["C", 0.0, 0.3333, 0.235], ["H", 0.1667, 0.6667, 0.2585], ["H", 0.3333, 0.0, 0.2585], ["H", 0.1667, 0.1667, 0.2585], ["H", 0.3333, 0.5, 0.2585], ["H", 0.5, 0.8333, 0.2585], ["H", 0.5, 0.3333, 0.2585], ["H", 0.6667, 0.6667, 0.2585], ["H", 0.8333, 0.0, 0.2585], ["H", 0.6667, 0.1667, 0.2585], ["H", 0.8333, 0.5, 0.2585], ["H", 0.0, 0.8333, 0.2585], ["H", 0.0, 0.3333, 0.2585], ["O", 0.851, 0.0379, 0.6824], ["Si", 0.2534, 0.124, 0.6739], ["Si", 0.718, 0.9727, 0.8262], ["Si", 0.4128, 0.1601, 0.8919], ["Si", 0.7962, 0.6388, 0.6737], ["O", 0.5082, 0.0051, 0.6359], ["N", 0.654, 0.0572, 0.8467], ["O", 0.6702, 0.0317, 0.9192], ["O", 0.8275, 0.084, 0.8014], ["N", 0.4554, 0.0804, 0.7439], ["O", 0.139, 0.3165, 0.637], ["Sc", 0.4887, 0.5927, 0.692], ["O", 0.8092, 0.1625, 0.9647], ["O", 0.4988, 0.3423, 0.7634], ["Si", 0.4836, 0.1022, 0.7071], ["Sc", 0.5183, 0.8214, 0.9375], ["Sc", 0.2534, 0.8736, 0.7619], ["O", 0.7648, 0.8668, 0.8437], ["O", 0.603, 0.8113, 0.6935], ["Si", 0.9918, 0.2244, 0.7908], ["O", 0.361, 0.2959, 0.8175], ["O", 0.6813, 0.8503, 0.9626], ["O", 0.0372, 0.4853, 0.7259], ["O", 0.2835, 0.3386, 0.917], ["N", 0.159, 0.9416, 0.6827], ["Sc", 0.6287, 0.9782, 0.6635], ["O", 0.6244, 0.543, 0.6738], ["O", 0.3559, 0.6905, 0.9633], ["O", 0.9655, 0.2141, 0.7553], ["O", 0.5555, 0.2021, 0.8052], ["O", 0.7912, 0.3008, 0.9214], ["Si", 0.2154, 0.1352, 0.8132], ["O", 0.7713, 0.7885, 0.7808], ["Sc", 0.9318, 0.9825, 0.7663], ["O", 0.9987, 0.6134, 0.8497], ["N", 0.2968, 0.6424, 0.8228], ["O", 0.6522, 0.296, 0.9642], ["O", 0.9065, 0.9074, 0.9074], ["O", 0.213, 0.833, 0.6371], ["O", 0.0562, 0.3781, 0.807], ["Sc", 0.8715, 0.0404, 0.9357], ["O", 0.4018, 0.931, 0.8152], ["Si", 0.5212, 0.0766, 0.8318], ["Sc", 0.4058, 0.4957, 0.8867], ["Sc", 0.134, 0.1828, 0.8806], ["N", 0.859, 0.7902, 0.6963], ["O", 0.0646, 0.9855, 0.7361], ["O", 0.7715, 0.605, 0.8824], ["Si", 0.7762, 0.8921, 0.702], ["O", 0.8754, 0.5478, 0.6889], ["N", 0.0097, 0.0072, 0.9608], ["Si", 0.4402, 0.456, 0.759], ["Si", 0.6657, 0.1634, 0.9435], ["O", 0.3359, 0.6446, 0.6377], ["O", 0.6454, 0.1639, 0.6922], ["O", 0.4861, 0.5643, 0.7879], ["Sc", 0.7806, 0.191, 0.884], ["O", 0.5111, 0.5448, 0.8471], ["O", 0.1424, 0.1811, 0.6833], ["O", 0.2289, 0.3803, 0.8626], ["O", 0.7658, 0.9278, 0.7361], ["Sc", 0.7397, 0.7737, 0.8848], ["Si", 0.2431, 0.8507, 0.6718], ["Sc", 0.5466, 0.3622, 0.8409], ["Si", 0.0341, 0.8761, 0.71], ["O", 0.5432, 0.702, 0.9039], ["O", 0.4023, 0.1879, 0.6933], ["O", 0.0171, 0.7014, 0.9179], ["O", 0.5836, 0.8387, 0.8062], ["O", 0.9918, 0.4839, 0.6379], ["O", 0.6819, 0.336, 0.638], ["O", 0.141, 0.8122, 0.9647], ["Si", 0.0026, 0.6561, 0.951], ["O", 0.4006, 0.9344, 0.6892], ["O", 0.996, 0.0382, 0.6382], ["O", 0.0614, 0.7511, 0.7267], ["O", 0.8291, 0.1661, 0.6383], ["O", 0.7418, 0.54, 0.8261], ["O", 0.2721, 0.3832, 0.7523], ["Sc", 0.1108, 0.3416, 0.7238], ["O", 0.1599, 0.0777, 0.8459], ["O", 0.466, 0.4737, 0.963], ["N", 0.0855, 0.1386, 0.7945], ["O", 0.5295, 0.1686, 0.9153], ["Sc", 0.6922, 0.4038, 0.9077], ["O", 0.0077, 0.5189, 0.9646], ["Si", 0.0283, 0.606, 0.7085], ["O", 0.4783, 0.3377, 0.8856], ["Sc", 0.0785, 0.9183, 0.9285], ["O", 0.4434, 0.1232, 0.8577], ["O", 0.9942, 0.3031, 0.6807], ["O", 0.6615, 0.8455, 0.6374], ["Sc", 0.8115, 0.3265, 0.6665], ["O", 0.1753, 0.3365, 0.9664], ["Sc", 0.5944, 0.7715, 0.7597], ["Si", 0.8312, 0.5355, 0.8561], ["O", 0.5353, 0.5848, 0.7346], ["O", 0.5253, 0.0135, 0.9629], ["O", 0.9483, 0.1658, 0.8942], ["Sc", 0.1697, 0.4986, 0.6612], ["O", 0.1188, 0.7364, 0.7867], ["O", 0.3997, 0.7882, 0.7677], ["O", 0.8548, 0.6526, 0.9641], ["O", 0.2894, 0.07, 0.7876], ["Sc", 0.2957, 0.4541, 0.8218], ["Si", 0.0008, 0.166, 0.6615], ["Sc", 0.6674, 0.6748, 0.816], ["O", 0.2456, 0.0727, 0.9017], ["Sc", 0.088, 0.5866, 0.8147], ["O", 0.3076, 0.1547, 0.6395], ["Si", 0.4569, 0.1787, 0.7733], ["Si", 0.3116, 0.3333, 0.9512], ["N", 0.7385, 0.3594, 0.8666], ["Si", 0.4052, 0.787, 0.8041], ["O", 0.324, 0.1938, 0.9634], ["O", 0.1608, 0.6801, 0.6836], ["O", 0.2807, 0.4876, 0.6946], ["O", 0.8524, 0.6755, 0.6399]]}, "definitions": "The barrier for holes is the channel's valence edge less the insulator's, and that for electrons is the insulator's conduction edge less the channel's. By our own rule, the glass's valence edge passes over one filled level for every 20 anions, which in oxides usually puts it 0.2 to 0.7 eV under the highest, and with nitrogen can put it further. Its conduction edge passes over up to as many empty levels that are spread over fewer than ten atoms.", "run_times": ["r²SCAN and HSE06 on the channel's crystal (8 atoms): 8 s on 16 vCPUs (Intel Xeon).", "melt, quench and vibrations of the glass with PET-MAD, 6 runs (112 atoms): 2,454 to 2,756 s each on 4 vCPUs (AMD EPYC).", "r²SCAN relaxation of the glass in the DFT code, 6 runs (112 atoms): 258 to 457 s each on 16 vCPUs (Intel Xeon).", "levels of the glass in the DFT code, once with HSE06 and twice with dielectric-dependent PBE0, 6 runs (112 atoms): 338 to 766 s each on 16 vCPUs (Intel Xeon).", "melt and quench of the insulator on the channel with PET-MAD, 10 runs (286 atoms): 580 to 1,514 s each on 16 vCPUs (AMD EPYC, Intel Xeon).", "r²SCAN relaxation of the stack in the DFT code, 10 runs (382 atoms): 245 to 644 s each on 16 vCPUs (Intel Xeon)."]}